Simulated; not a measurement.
{"formula": "C24H30Co2N4O16", "space_group": "P-1", "property": "orbital make-up of the electronic states", "method": {"name": "r²SCAN+rVV10, with Löwdin's projections of the states", "program": "our DFT code", "known_error": "In our tests on 61 crystals, our DFT code and VASP agreed within 0.05 eV on a centre and 1 point on a share nine times in ten, but another choice of orbitals often changes a share by 10 to 60% of itself, and typically moves a centre by 0.1 eV, or by 0.3 for an early metal's d and 0.7 for a metal's p."}, "notes": ["Our DFT code projects the states on free atoms' orbitals, made orthogonal by Löwdin's method, and our own script averages over energy, so counts and shares are approximate.", "The remaining notes are on the crystal's structure and ground state.", "Without a U, the gap in r²SCAN+rVV10 of a compound with moments on an open d shell can be several times too narrow.", "r²SCAN+rVV10 can choose the wrong magnetic order, or give one to a crystal that really has none."], "structure": {"cell": {"a": 6.182, "b": 9.35, "c": 11.965, "alpha": 83.63, "beta": 82.44, "gamma": 83.67}, "sites": [["N", "2i", 0.1072, 0.2744, 0.245], ["N", "2i", 0.0975, 0.8297, 0.3332], ["H", "2i", 0.0245, 0.0478, 0.8852], ["H", "2i", 0.013, 0.113, 0.0757], ["H", "2i", 0.2383, 0.1204, 0.6469], ["H", "2i", 0.2838, 0.5687, 0.0881], ["H", "2i", 0.2702, -0.0095, 0.4905], ["H", "2i", 0.2692, 0.7898, 0.0166], ["H", "2i", 0.32, 0.342, 0.5282], ["H", "2i", 0.3726, 0.5203, 0.4278], ["H", "2i", 0.3583, 0.5019, 0.7422], ["H", "2i", 0.4093, 0.3186, 0.1618], ["H", "2i", 0.4138, 0.1116, 0.4194], ["H", "2i", 0.4259, 0.7551, 0.3201], ["H", "2i", 0.5057, 0.7841, 0.0508], ["H", "2i", 0.4983, 0.0829, 0.1165], ["H", "2i", 0.5375, 0.9261, 0.1792], ["Co", "2i", 0.1496, 0.0478, 0.2819], ["C", "2i", 0.0202, 0.5674, 0.4639], ["C", "2i", 0.0496, 0.4468, 0.8342], ["C", "2i", 0.1068, 0.2021, 0.627], ["C", "2i", 0.1035, 0.675, 0.7276], ["C", "2i", 0.1514, 0.3286, 0.5613], ["C", "2i", 0.1692, 0.5018, 0.1399], ["C", "2i", 0.1372, 0.2957, 0.8739], ["C", "2i", 0.1877, 0.5378, 0.766], ["C", "2i", 0.2409, 0.3623, 0.1814], ["C", "2i", 0.2314, 0.5975, 0.4167], ["C", "2i", 0.2401, 0.776, 0.6486], ["C", "2i", 0.2626, 0.7289, 0.3544], ["O", "2i", 0.0258, 0.9528, 0.8572], ["O", "2i", 0.009, 0.2171, 0.9385], ["O", "2i", 0.1378, 0.896, 0.6149], ["O", "2i", 0.3383, 0.0253, 0.4151], ["O", "2i", 0.3322, 0.2556, 0.8389], ["O", "2i", 0.4228, 0.7946, 0.9858], ["O", "2i", 0.4429, 0.0167, 0.1822], ["O", "2i", 0.4361, 0.7372, 0.6194]], "relaxed_in": "r²SCAN+rVV10", "starting_structure": "a measured one from the Crystallography Open Database"}, "values": {"filled_shells": null, "shares_of_the_band_edges_percent": null}, "ground_state": {"method": "r²SCAN+rVV10", "program": "our DFT code", "energy_above_hull_meV_per_atom": 143, "magnetic_order": "antiferromagnetic"}, "notes_on_the_results": {"notes": ["A run for this analysis departs from the ground state's: a moment differs by 1.64 μB and the gap between the same k-points is 0.71 eV in place of 1.53. So one of the two isn't converged, or they are in different states. For that reason its figures, which follow, don't count as the crystal's values. Filled states per atom, of the shells that this analysis covers, with their centre, and in brackets their mean energies around the 10% and the 90% mark: N 2p, 3.2 electrons at −5.90 eV (−9.20 to −3.62); H 1s, 0.5 electrons at −7.97 eV (−10.13 to −5.05); Co 3d, 7.4 electrons at −0.96 eV (−4.25 to −0.01); C 2p, 2.4 electrons at −6.48 eV (−9.90 to −3.03); O 2p, 4.9 electrons at −5.26 eV (−9.29 to −2.73). Energies are from the valence-band top, and states are counted down to −12 eV. A shell may have gaps between its marks, and a little weight in a distant band can pull either one far out.", "A run for this analysis departs from the ground state's: a moment differs by 1.64 μB and the gap between the same k-points is 0.71 eV in place of 1.53. So one of the two isn't converged, or they are in different states. For that reason its figures, which follow, don't count as the crystal's values. States within 0.3 eV of the valence-band top: 84% Co 3d, 13% O 2p and 1% C 2p. The highest filled state itself is 87% Co 3d, 10% O 2p and 1% C 2p. States within 0.3 eV of the conduction-band bottom: 40% Co 3d, 30% C 2p, 17% N 2p, 7% O 2p, 1% H 1s and 5% in other orbitals. The lowest empty state itself is 65% Co 3d, 12% N 2p, 9% C 2p, 6% O 2p, 1% H 1s and 7% in other orbitals. The analysis covers only N 2p, H 1s, Co 3d, C 2p and O 2p, so any other shell, such as the s of Co, counts among the other orbitals, however large its part.", "The remaining notes are on the crystal's structure and ground state.", "Its volume ends 7% smaller than in the measured structure from which it began. The calculation leaves out thermal and zero-point expansion."]}, "run_times": {"this_property": ["Our DFT code, r²SCAN+rVV10 single point with density of states, 2 runs (76 atoms, 270-point k-mesh for the density of states, spin-polarised): 31 min (36 k-points) and 35 min (72 k-points) on 16 vCPUs (Intel Xeon)."]}}